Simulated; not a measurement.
{"formula": "Mo2SeS3", "space_group": "P3m1", "property": "point defect", "of": {"defect": "Se vacancy"}, "method": {"name": "DD-RSH-CAM supercell at one k-point, with the atoms held where r²SCAN+rVV10 left them after a search in PBEsol, and corrected for its size", "program": "VASP 6.6.1, with our DFT code for the band gap and the permittivities, and pydefect 0.10.1 for the correction", "known_error": "Seven anion vacancies' levels were 0.2 eV from measured ones on average."}, "notes": ["Charges from +2 to −2 were calculated, in a supercell of 54 atoms whose images lie 9.6 Å apart. There, at one mean-value k-point, away from Γ, VASP relaxed nine defect structures with PBEsol, and then, with r²SCAN+rVV10, the best at each charge that the defect held. A relaxation stops, often at its first step in the second functional, once it is predicted to gain under 4 meV more in the first or 8 meV in the second, and that gain is counted. One that runs out of steps may have up to 50 meV left. The size correction (after Kumagai and Oba) uses a static permittivity of 6.1 to 15.4 by axis.", "VASP then ran DD-RSH-CAM on three of the defect's structures and on the perfect cell, with the atoms held. Those are the states that were stable in r²SCAN or might become so, and the hybrid hasn't tested any other charge. The valence-band top is the perfect cell's highest level, moved by r²SCAN's step from its k-point to the true top, and the gap of 1.2 eV is DD-RSH-CAM's by our DFT code. DD-RSH-CAM's share of exact exchange falls from 100% at short range to 8% at long range, which is the inverse of the crystal's electronic permittivity, and is half way between at 0.3 Å. Where a band edge is made of d levels whose shell isn't full, DD-RSH-CAM's gap can be far too wide: by 1 to 3 eV in the monoxides from MnO to NiO (Liu et al., 2020, J. Phys.: Condens. Matter 32, 015502). In our tests it is 0.7 eV too wide in TiO₂, whose shell is empty, and in LiCoO₂, whose cobalt has no moment, it is 6.5 eV where HSE06 gives 4.2."], "caution": "The crystal's structure or ground state is in some doubt; see the notes after the results.", "values": {"host_band_gap_eV": 1.2, "stable_charges": [0, -1], "transition_levels": [{"charges": "0/-1", "above_valence_band_eV": 0.99, "below_conduction_band_eV": 0.21}]}, "structure": {"cell": {"a": 3.205, "c": 12.595}, "sites": [["Mo", "1a", 0, 0, 0], ["Mo", "1b", "1/3", "2/3", 0.4899], ["Se", "1a", 0, 0, 0.6252], ["S", "1a", 0, 0, 0.3682], ["S", "1b", "1/3", "2/3", 0.1228], ["S", "1b", "1/3", "2/3", 0.8773]], "relaxed_in": "r²SCAN+rVV10", "starting_structure": "a calculated one from the Materials Project"}, "ground_state": {"method": "r²SCAN+rVV10", "program": "our DFT code", "energy_above_hull_meV_per_atom": 7, "magnetic_order": "none"}, "notes_on_the_results": {"notes": ["As the Fermi level rises through the gap, the defect's charge goes from 0 to −1. (0/−1) lies 0.99 eV above the valence-band top and 0.21 eV below the conduction-band bottom. No positive state was found to be stable in the gap.", "Counting from the valence-band top, the study from r²SCAN+rVV10's energies, in HSE06's gap of 1.2 eV, has (0/−1) at 1.04 eV. That puts (0/−1) 0.13 eV below HSE06's conduction-band bottom.", "At a charge of 0, its 3 nearest Mo (at first 2.52 Å away) move about 0.05 Å inwards. At a charge of −1, with one unpaired electron and 69% of the atoms' spin on two Mo, its 3 nearest Mo (at first 2.52 Å away) move by under 0.05 Å on average.", "The remaining notes are on the crystal's structure and ground state.", "An estimate puts this formula's other structure higher. It rests on a stored DFT result in our DFT code's r²SCAN, shifted by a fit to the scale of our DFT code's r²SCAN+rVV10. Only the shift depends on a structure that a learned potential relaxed.", "At its size, the gap in r²SCAN+rVV10 is typically 20 to 40% too narrow, by our tests, and can be under half the real one."]}, "run_times": {"this_property": ["Our DFT code, r²SCAN DFPT permittivity and Born charges with their ground state (6 atoms, 225 k-points, 225-point k-mesh for the density and further k-points of its own for the field's response): 22 s on 4 vCPUs (AMD EPYC 9R45).", "Our DFT code, RPA@r²SCAN dielectric matrix at one q-point with its ground state (6 atoms, 9 k-points, 1,006 empty bands, 150 eV screening cutoff): 18 s on 16 vCPUs (AMD EPYC).", "Our DFT code, DD-RSH-CAM single point, 2 runs (6 atoms, 225 k-points): 43 to 56 s each on 16 vCPUs (AMD EPYC).", "Our DFT code, DD-RSH-CAM's screened stand-in single point with band energies (6 atoms, 225 k-points, bands at 1 k-point): 61 s on 16 vCPUs (AMD EPYC).", "Our DFT code, r²SCAN single point, 2 runs (6 atoms): 5 s (98 k-points) and 9 s (432 k-points) on 4 vCPUs (Intel Xeon).", "Our DFT code, r²SCAN single point with band energies, 3 runs (6 atoms, 225 k-points): from 6 s (bands at 4 k-points) to 17 s (bands at 179 k-points) on 4 vCPUs, summing to 31 s.", "Our DFT code, HSE06 single point with band energies (6 atoms, 225 k-points, bands at 2 k-points): 55 s on 16 vCPUs (AMD EPYC).", "Our DFT code, HSE06 single point (6 atoms, 225 k-points): 40 s on 16 vCPUs (AMD EPYC).", "Our DFT code, r²SCAN DFPT Γ-point phonons, permittivity and Born charges with their ground state (6 atoms, 225 k-points, 225-point k-mesh for the density and further k-points of its own for the field's response): 19 s on 16 vCPUs (AMD EPYC).", "pydefect, finite-size charge corrections, 11 runs: 2 to 3 s each on 4 vCPUs (AMD EPYC), summing to 29 s.", "Its runs, timed or not, include those on the perfect crystal, and the semilocal search for the defect's structures."]}}